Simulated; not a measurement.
{"formula": "NiInBi", "space_group": "F-43m", "property": "band gap", "method": {"name": "HSE06, without phonons or spin–orbit coupling, but for the values that name the coupling", "program": "dft", "known_error": "In our tests HSE06 closed several narrow gaps, of up to 0.3 eV, and an optical one of 0.75 eV. A zero can also be false where the real crystal has a lower symmetry."}, "values": {"band_gap_eV": 0.0, "band_gap_with_spin_orbit_eV": 0.0}, "structure": {"cell": {"a": 6.381}, "sites": [["Ni", "4a", 0, 0, 0], ["In", "4c", 0.25, 0.25, 0.25], ["Bi", "4d", 0.75, 0.75, 0.75]], "relaxed_in": "r²SCAN", "starting_structure": "a calculated one from the Open Quantum Materials Database"}, "ground_state": {"method": "r²SCAN", "program": "dft", "energy_above_hull_meV_per_atom": 114, "band_gap_eV": 0.0, "band_gap_with_spin_orbit_eV": 0.0, "magnetic_order": "none"}, "notes_on_the_results": {"notes": ["When HSE06 is made self-consistent with spin–orbit coupling, there is still no gap."]}, "run_times": {"this_property": ["HSE06 single point with band energies (3 atoms, 6×6×6 k-mesh, bands at 4 k-points): 7 s on 16 vCPUs (AMD EPYC).", "r²SCAN+SOC single point with band energies (3 atoms, 432 k-points, with a search for the band edges over many further k-points): 15 s on 4 vCPUs (Intel Xeon).", "HSE06+SOC single point with band energies (3 atoms, 6×6×6 k-mesh, bands at 1 k-point): 51 s on 16 vCPUs (Intel Xeon).", "Together these used 16 vCPU-minutes."]}}